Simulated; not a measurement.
{"formula": "La8SnBi5", "space_group": "I-4", "property": "surface energy and work function", "of": {"face": "(1 1 0)", "terminations": ["Bi, with La at 0.79 Å beneath it as cut", "La, with Bi at 0.08 Å beneath it as cut"]}, "method": {"name": "r²SCAN+rVV10 on a slab", "program": "dft", "known_error": "In our r²SCAN tests on four faces of Fe and Ni, work functions were 0.25 to 1.0 eV too low, and Fe's mean surface energy matched measurement; other magnets' are untested."}, "notes": ["The slab was started in the crystal's magnetic order, and no other was tried at the face.", "The surface stress is rough: in our test on one face of a metal, it went from 0.8 to 1.9 N/m with the mesh and the thickness.", "The cut breaks 17.5 La–Bi (3.27 to 3.57 Å) and 5.8 La–La (3.82 to 3.89 Å) bonds per nm², for the two new faces together.", "The slab's two sides differ, so its energy and stress are their means, and any pair of numbers is in the order of the terminations.", "The slab is bare and stoichiometric. A learned potential (PET-OMat) chose its cut and starting positions, from which r²SCAN+rVV10 relaxed it, with its middle held. A reconstruction may have been missed, and no other thickness was tried.", "The values leave out spin–orbit coupling."], "caution": "The crystal's structure or ground state is in some doubt; see the notes after the results.", "structure": {"cell": {"a": 9.84, "c": 9.865}, "sites": [["La", "8g", 0.0693, 0.178, 0.3015], ["La", "8g", 0.0704, 0.3155, 0.9465], ["Sn", "2a", 0, 0, 0], ["Bi", "2c", 0, 0.5, 0.25], ["Bi", "8g", 0.1234, 0.2509, 0.6237]], "relaxed_in": "r²SCAN+rVV10", "starting_structure": "a calculated one from the Alexandria database", "slab": {"atoms": 28, "thickness_A": 13.9, "surface_cell": {"a": 8.53, "b": 8.53, "gamma": 109.3}}}, "values": {"mean_surface_energy_J_per_m2": 0.95, "work_function_eV": [3.6, 3.1], "mean_tensile_surface_stress_averaged_over_directions_N_per_m": 0.4, "outer_atoms_move_out_from_slab_middle_A": [{"Bi": -0.2}, {"La": -0.13}]}, "ground_state": {"method": "r²SCAN+rVV10", "program": "dft", "energy_above_hull_meV_per_atom": 11, "magnetic_order": "ferromagnetic"}, "notes_on_the_results": {"notes": ["Another cut of this face gives 0.94 J/m², as the mean of its two sides.", "The remaining notes are on the crystal's structure and ground state.", "DFT often gives a metal weak moments that the real one lacks, so this one's may not be real."]}, "run_times": {"this_property": ["The learned potential PET-OMat, first guess at the structure, which DFT may not use (14 atoms): 9 s on 4 vCPUs (Intel Xeon).", "The learned potential PET-OMat, screening and relaxations of candidate slabs, 4 runs (at most 96 atoms): from 50 s (1 face) to 3.3 min (12 faces) on 16 vCPUs (AMD EPYC), summing to 6.2 min.", "r²SCAN+rVV10 relaxation in a fixed cell, 4 runs (spin-polarised, cell with vacuum): from 6.2 min (42 atoms, 16 k-points, 5 steps) to 19 min (28 atoms, 25 k-points, 6 steps) on 16 vCPUs, summing to 39 min.", "r²SCAN+rVV10 relaxation in a fixed cell, 2 runs (spin-polarised, cell with vacuum): 14 min (56 atoms, 15 k-points, 5 steps) and 23 min (84 atoms, 8 k-points, 4 steps) on 32 vCPUs (Intel Xeon).", "r²SCAN+rVV10 single point, 7 runs (spin-polarised): from 3.8 min (14 atoms, 490 k-points) to 14 min (28 atoms, 49 k-points, cell with vacuum) on 16 vCPUs, summing to 55 min.", "r²SCAN+rVV10 single point, 4 runs (spin-polarised): from 8.9 min (28 atoms, 252 k-points) to 22 min (84 atoms, 18 k-points, cell with vacuum) on 32 vCPUs (Intel Xeon), summing to 65 min.", "Together these used 81 vCPU-hours.", "These runs were for 6 cuts of its faces together."]}}